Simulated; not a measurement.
{"formula": "MgInAlSe4", "space_group": "I-4", "property": "spin–orbit splittings at the band edges", "method": {"name": "r²SCAN with spin–orbit coupling", "program": "dft", "known_error": "In our tests on 11 semiconductors with no atom heavier than tellurium, r²SCAN's split-off energies were typically 5% under the measured ones (in Carrier and Wei, arXiv:cond-mat/0403409), while its gaps are usually too narrow, and its spin splittings have had only one test against measurement (Sakano et al., arXiv:1205.3005)."}, "notes": ["The bands, and so the gap, were made self-consistent with spin–orbit coupling, with no atom moved.", "The remaining notes are on the crystal's structure and ground state.", "The gap in r²SCAN+rVV10 is typically 20 to 30% too narrow, by our tests."], "structure": {"cell": {"a": 5.88, "c": 10.892}, "sites": [["Mg", "2a", 0, 0, 0], ["In", "2b", 0, 0, 0.5], ["Al", "2c", 0, 0.5, 0.25], ["Se", "8g", 0.2483, 0.2485, 0.1409]], "relaxed_in": "r²SCAN+rVV10", "starting_structure": "a calculated one from the Alexandria database"}, "values": {"r²SCAN_gap_without_the_coupling_eV": 2.45, "r²SCAN_gap_with_the_coupling_eV": 2.37, "valence_top_at": "Γ", "conduction_bottom_at": "Γ", "valence_spin_splitting_meV": 0, "valence_spin_splitting_coefficient_α_eV_Å": "under 0.05", "conduction_spin_splitting_meV": 0, "conduction_spin_splitting_coefficient_α_eV_Å": 0.05}, "ground_state": {"method": "r²SCAN+rVV10", "program": "dft", "energy_above_hull_meV_per_atom": 4, "magnetic_order": "none"}, "notes_on_the_results": {"notes": ["Without the coupling, neither edge is a threefold level that lies clear of the other bands, so no split-off energy is given.", "Spins at the valence edge: the band's two branches lie within 1 meV of each other. Near Γ they have no splitting that is linear in k, or one with a coefficient under 0.05 eV Å. The fit gives about 0.017, which is too small to be resolved here.", "Spins at the conduction edge: the band's two branches lie within 1 meV of each other. Near Γ they part by 2αk, with a linear coefficient α of 0.05 eV Å across [0 0 1] and next to nothing along it. The spins turn the opposite way to k as k goes round the point, in Dresselhaus's pattern. Their component along any one axis makes up at most 50% of their squared length, with each direction of k weighted by its splitting squared. Rashba's pattern makes up 0% of the spins' squared length, with the same weights."]}, "run_times": {"this_property": ["r²SCAN single point, 2 runs (7 atoms): 8 s (4×4×4 k-mesh) and 14 s (200 k-points) on 4 vCPUs (AMD EPYC).", "r²SCAN single point with band energies, 3 runs (7 atoms, 4×4×4 k-mesh): from 11 s (bands at 15 k-points) to 18 s (bands at 62 k-points) on 4 vCPUs (AMD EPYC), summing to 44 s.", "r²SCAN+SOC single point with band energies (7 atoms, 4×4×4 k-mesh, with a search for the band edges over many further k-points): 25 s on 16 vCPUs (AMD EPYC).", "Together these used 11 vCPU-minutes."]}}